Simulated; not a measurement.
{"formula": "LaRuAl3", "space_group": "P6_3/mmc", "property": "plasma frequency and Fermi velocity", "method": {"name": "r²SCAN", "program": "The DFT code and BoltzTraP2 26.3.1", "known_error": "In our tests on 28 metals, its plasma frequencies missed the measured ones by 13% in the median and were mostly too high, most of all in the magnets Fe and FeSn, at 1.7 and 2.6 times the measured."}, "notes": ["BoltzTraP2 interpolated the bands from 308 irreducible k-points. The sums over the Fermi surface are at 300 K, without spin–orbit coupling. The plasma frequency is Drude's, unscreened. All electrons are taken to have one mean free path λ, which isn't calculated. Correlations that make electrons heavier are left out."], "structure": {"cell": {"a": 6.494, "c": 11.167}, "sites": [["La", "2a", 0, 0, 0], ["La", "2c", "1/3", "2/3", 0.25], ["Ru", "4f", "1/3", "2/3", 0.6236], ["Al", "6g", 0.5, 0, 0], ["Al", "6h", 0.8536, 0.7072, 0.25]], "relaxed_in": "r²SCAN", "starting_structure": "a calculated one from the Alexandria database"}, "values": {"plasma_frequency_eV": 1.89, "rms_fermi_velocity_1e5_m_per_s": 3.65, "resistivity_times_mean_free_path_1e-16_ohm_m2": 51.5, "lowest_plasma_frequency_eV": 1.54, "highest_plasma_frequency_eV": 2.43, "resistivity_times_mean_free_path_along_best_axis_1e-16_ohm_m2": 30.0, "resistivity_times_mean_free_path_along_worst_axis_1e-16_ohm_m2": 80.1}, "ground_state": {"method": "r²SCAN", "program": "dft", "energy_above_hull_meV_per_atom": 76, "magnetic_order": "none"}, "notes_on_the_results": {"notes": ["The plasma frequency is 1.54 eV in the ab plane and 2.43 along c, with a root mean square of 1.89. On their own k-mesh, these sums have 0.21 states per eV and atom at the Fermi level.", "The resistivity times λ is 80.1 × 10⁻¹⁶ Ω m² in the ab plane and 30.0 along c, with a harmonic mean of 51.5."]}, "run_times": {"this_property": ["r²SCAN single point with band energies, 7 runs (20 atoms, 144 k-points): from 10 s (bands at 120 k-points) to 49 s (bands at 308 k-points) on 16 vCPUs, summing to 3.1 min.", "BoltzTraP2, band interpolation and Boltzmann transport, 4 runs (20 atoms): from 2 s (5 bands, 24 irreducible k-points) to 4 s (7 bands, 308 irreducible k-points) on 4 vCPUs (Intel Xeon), summing to 12 s.", "Together these used 51 vCPU-minutes."]}}